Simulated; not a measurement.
{"formula": "Zr5AuIn4", "space_group": "P4/mmm", "property": "Mössbauer parameters", "of": {"nucleus": "197Au"}, "method": {"name": "r²SCAN", "program": "dft", "known_error": "Those of linear gold(I) were 11 to 38% too small, and those of square-planar gold(III) up to 1.9 mm/s off, most of all where the measured one is near zero."}, "notes": ["Spin–orbit coupling is left out, which can move the gradients at and beside Au and In. In our tests it moved some heavy elements' by next to nothing, and Bi's in Bi₂Se₃ by over half.", "The line was fitted to shifts from −1.47 to +2.45 mm/s, so one outside that range may be further off."], "values": {"sites": {"Au": {"isomer_shift_mm_per_s": null, "quadrupole_splitting_mm_per_s": -1.95, "Vzz_1e21_V_per_m2": -18.4, "asymmetry": 0, "Vzz_axis": "along c"}}}, "structure": {"cell": {"a": 3.142, "c": 21.702}, "sites": [["Zr", "1a", 0, 0, 0], ["Zr", "2g", 0, 0, 0.205], ["Zr", "2g", 0, 0, 0.409], ["Au", "1d", 0.5, 0.5, 0.5], ["In", "2h", 0.5, 0.5, 0.1024], ["In", "2h", 0.5, 0.5, 0.307]], "relaxed_in": "r²SCAN", "starting_structure": "a calculated one from the Alexandria database"}, "ground_state": {"method": "r²SCAN", "program": "dft", "energy_above_hull_meV_per_atom": 7, "magnetic_order": "none"}, "notes_on_the_results": {"notes": ["The parameters are for atoms at rest. Velocities are for the γ ray of 77.3 keV. The splitting has the sign of eQVzz, for the ground level's tabulated quadrupole moment Q of +547 mb (Stone, IAEA, INDC(NDS)-0833, 2021).", "At Au the isomer shift comes out as +5.09 mm/s.", "By Löwdin's projections in the DFT code, Au's d orbitals hold 9.53 electrons, and dxy + dx²−y² − (dxz + dyz)/2 − dz² is +0.05, with z along the axis of Vzz. These counts move charge from anions to cations, so they compare only between sites with like neighbours, and to about 0.03 electron. A positive imbalance makes Vzz more positive, but uneven p orbitals, which aren't counted, often outweigh it.", "The isomer shift is against a source in Pt, from the density at the nucleus by a straight line that is fitted to the measured shifts of 12 sites. It misses those by nearly a fifth of their range, so the shift isn't given as a value."]}, "run_times": {"this_property": ["r²SCAN single point with electric field gradients (10 atoms, 2,028 k-points): 2.6 min on 4 vCPUs (Intel Xeon).", "r²SCAN single point with electric field gradients on a coarser k-mesh as a check (10 atoms, 800 k-points): 48 s on 4 vCPUs (Intel Xeon).", "r²SCAN single point (10 atoms, 484 k-points): 18 s on 4 vCPUs (AMD EPYC).", "Together these used 15 vCPU-minutes."]}}